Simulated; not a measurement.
{"formula": "Ba(PF6)F", "space_group": "P-1", "property": "spin–orbit splittings at the band edges", "method": {"name": "r²SCAN with spin–orbit coupling", "program": "dft", "known_error": "In our tests on 11 semiconductors with no atom heavier than tellurium, r²SCAN's split-off energies were typically 5% under the measured ones (in Carrier and Wei, arXiv:cond-mat/0403409), while its gaps are usually too narrow, and its spin splittings have had only one test against measurement (Sakano et al., arXiv:1205.3005)."}, "notes": ["The bands, and so the gap, were made self-consistent with spin–orbit coupling, with no atom moved.", "The crystal has an inversion, which with time reversal keeps every level twofold, so no band's spins are split.", "The remaining notes are on the crystal's structure and ground state.", "The gap of a halide in r²SCAN is typically 25 to 35% too narrow, by our tests."], "values": {"r²SCAN_gap_without_the_coupling_eV": 7.39, "r²SCAN_gap_with_the_coupling_eV": 7.38, "valence_top_at": "Γ", "conduction_bottom_at": "Γ", "valence_spin_splitting_meV": 0, "valence_spin_splitting_coefficient_α_eV_Å": 0, "conduction_spin_splitting_meV": 0, "conduction_spin_splitting_coefficient_α_eV_Å": 0}, "structure": {"cell": {"a": 4.705, "b": 7.306, "c": 7.516, "alpha": 106.23, "beta": 102.12, "gamma": 90.3}, "sites": [["Ba", "2i", 0.1691, 0.3317, 0.2772], ["P", "2i", 0.3576, 0.1907, 0.7951], ["F", "2i", 0.1096, 0.0691, 0.8459], ["F", "2i", 0.1492, 0.1808, 0.5941], ["F", "2i", 0.2149, 0.386, 0.8942], ["F", "2i", 0.2837, 0.5905, 0.5946], ["F", "2i", 0.3951, 0.6865, 0.2478], ["F", "2i", 0.4367, 0.7954, 0.9973], ["F", "2i", 0.5048, 0.0045, 0.2964]], "relaxed_in": "r²SCAN", "starting_structure": "a guess, made by putting other elements into another crystal's structure, and relaxing or resizing it with learned potentials"}, "ground_state": {"method": "r²SCAN", "program": "dft", "energy_above_hull_meV_per_atom": 0, "magnetic_order": "none"}, "notes_on_the_results": {"notes": ["Without the coupling, neither edge is a threefold level that lies clear of the other bands, so no split-off energy is given."]}, "run_times": {"this_property": ["r²SCAN+SOC single point with band energies (18 atoms, 45 k-points, with a search for the band edges over many further k-points): 11 s on 16 vCPUs (AMD EPYC)."]}}